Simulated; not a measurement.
{"formula": "AuRhSe2", "space_group": "R-3m", "property": "Mössbauer parameters", "of": {"nucleus": "197Au"}, "method": {"name": "r²SCAN", "program": "dft", "known_error": "Those of linear gold(I) were 11 to 38% too small, and those of square-planar gold(III) up to 1.9 mm/s off, most of all where the measured one is near zero."}, "notes": ["Spin–orbit coupling is left out, which can move the gradients at and beside Au. In our tests it moved some heavy elements' by next to nothing, and Bi's in Bi₂Se₃ by over half.", "The remaining notes are on the crystal's structure and ground state.", "With spin–orbit coupling a gap in r²SCAN is usually too narrow, so it needn't be nearer the real one than the gap without."], "caution": "The crystal's structure or ground state is in some doubt; see the notes after the results.", "values": {"sites": {"Au": {"isomer_shift_mm_per_s": null, "quadrupole_splitting_mm_per_s": -4.43, "Vzz_1e21_V_per_m2": -41.8, "asymmetry": 0, "Vzz_axis": "along c (towards a neighbouring Se)"}}}, "structure": {"cell": {"a": 3.721, "c": 21.993}, "sites": [["Au", "3a", 0, 0, 0], ["Rh", "3b", 0, 0, 0.5], ["Se", "6c", 0, 0, 0.11]], "relaxed_in": "r²SCAN", "starting_structure": "a calculated one from the Alexandria database"}, "ground_state": {"method": "r²SCAN", "program": "dft", "energy_above_hull_meV_per_atom": 15, "magnetic_order": "none"}, "notes_on_the_results": {"notes": ["The parameters are for atoms at rest. Velocities are for the γ ray of 77.3 keV. The splitting has the sign of eQVzz, for the ground level's tabulated quadrupole moment Q of +547 mb (Stone, IAEA, INDC(NDS)-0833, 2021).", "At Au the isomer shift comes out as +2.13 mm/s.", "By Löwdin's projections in the DFT code, Au's d orbitals hold 9.71 electrons, and dxy + dx²−y² − (dxz + dyz)/2 − dz² is +0.22, with z along the axis of Vzz. These counts move charge from anions to cations, so they compare only between sites with like neighbours, and to about 0.03 electron. A positive imbalance makes Vzz more positive, but uneven p orbitals, which aren't counted, often outweigh it.", "The isomer shift is against a source in Pt, from the density at the nucleus by a straight line that is fitted to the measured shifts of 12 sites. It misses those by nearly a fifth of their range, so the shift isn't given as a value.", "The remaining notes are on the crystal's structure and ground state.", "In r²SCAN, a gap as narrow as this crystal's is often half the real one, or less."]}, "run_times": {"this_property": ["r²SCAN single point with electric field gradients (4 atoms, 400 k-points): 16 s on 4 vCPUs (Intel Xeon).", "r²SCAN single point (4 atoms, 400 k-points): 5 s on 4 vCPUs (AMD EPYC).", "Together these used 84 vCPU-seconds."]}}